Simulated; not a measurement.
{"formula": "Ba3Y2F12", "space_group": "P4/mbm", "property": "elastic stiffness", "method": {"name": "r²SCAN, from the stresses under strains of about 1% with the atoms relaxed, at 0 K", "program": "dft", "known_error": "In our tests of r²SCAN on semiconductors and insulators without moments, the bulk modulus was typically 6% from the measured one (167 crystals), and the shear modulus 4%, mostly too high (57)."}, "notes": ["The constants are the independent ones, in Voigt's notation, with x along a and y in the plane of a and b.", "The first three moduli are a polycrystal's, as Hill's means of Reuss's and Voigt's bounds, and they give the sound speeds and the Debye temperature. The hydrostatic bulk modulus is a single crystal's, in the limit of zero pressure. The minimum conductivity is Cahill's estimate of what vibrations alone would carry in the same solid fully disordered, at high temperature, and isn't the crystal's.", "An elastically stable crystal can still have unstable vibrations.", "The remaining notes are on the crystal's structure and ground state.", "The gap of a halide in r²SCAN is typically 25 to 35% too narrow, by our tests."], "values": {"bulk_modulus_GPa": 60.9, "shear_modulus_GPa": 22.9, "young_modulus_GPa": 61.0, "poisson_ratio": 0.33, "elastically_stable": true, "elastic_constants_GPa": {"C11": 87.5, "C12": 42.3, "C13": 45.0, "C33": 113, "C44": 20.6, "C66": 22.5}, "density_g_per_cm3": 5.09, "hydrostatic_bulk_modulus_GPa": 60.4, "bulk_modulus_bounds_GPa": [60.4, 61.4], "shear_modulus_bounds_GPa": [22.6, 23.1], "universal_anisotropy_index": 0.12, "bulk_over_shear_modulus": 2.66, "young_moduli_along_x_y_z_GPa": [61.0, 61.0, 81.8], "linear_compressibilities_along_x_y_z_per_TPa": [6.4, 6.4, 3.75], "longitudinal_sound_speed_km_per_s": 4.24, "transverse_sound_speed_km_per_s": 2.12, "mean_sound_speed_km_per_s": 2.38, "debye_temperature_K": 283, "minimum_lattice_thermal_conductivity_W_per_m_K": 0.75}, "structure": {"cell": {"a": 9.624, "c": 5.755}, "sites": [["Ba", "2a", 0, 0, 0], ["Ba", "4h", 0.1785, 0.6785, 0.5], ["Y", "4g", 0.3661, 0.8661, 0], ["F", "4f", 0, 0.5, 0.2332], ["F", "4g", 0.198, 0.698, 0], ["F", "16l", 0.0608, 0.2189, 0.2622]], "relaxed_in": "r²SCAN", "starting_structure": "a calculated one from the Materials Project"}, "ground_state": {"method": "r²SCAN", "program": "dft", "energy_above_hull_meV_per_atom": 30, "magnetic_order": "none"}, "run_times": {"this_property": ["r²SCAN relaxation in a fixed cell for the elastic constants, 5 runs (34 atoms, 45 k-points): from 12 s (3 steps) to 28 s (5 steps) on 16 vCPUs (AMD EPYC), summing to 1.9 min."]}}